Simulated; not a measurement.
{"formula": "C8H16Mn3N6O16", "space_group": "P-1", "property": "surface energy and band edges", "of": {"face": "(0 1 1)", "termination": "H, with H at 0.08 Å, OH at 0.33 Å, OH at 0.53 Å, OH at 0.79 Å, ONH at 0.98 Å, CO at 1.13 Å and C3H at 1.48 Å beneath it as cut"}, "method": {"name": "r²SCAN+U+rVV10 (U = 1.7 eV on Mn) on a slab, with HSE06 for the band edges that are marked so", "program": "dft", "known_error": "Magnets with a gap are untested, and on ten faces of other crystals ionisation energies were on average 0.8 eV too low in r²SCAN and 0.4 eV off in HSE06, and up to 1.7 and 1.1 too low. No slab in those tests had a U."}, "notes": ["The slab was started in the crystal's magnetic order, and no other was tried at the face.", "Layers, chains or molecules can stay where the learned potential left them, with forces under the limit, so the outer atoms' moves are unsure.", "The moments are sizes, for each element's outermost atoms, however deep those lie. Each is within a sphere whose radius is about 0.4 of its atom's shortest bond, so a change in that bond at the face changes the value by that alone.", "The cut breaks only hydrogen bonds, 7.7 H···O (1.71 to 1.77 Å) per nm², for the two new faces together.", "With a U, the d or f electrons at a face may have several states, and no other was sought.", "The slab is bare and stoichiometric. A learned potential (PET-OMat) chose its cut and starting positions, from which r²SCAN+U+rVV10 relaxed it, with its middle held. A reconstruction may have been missed.", "The remaining notes are on the crystal's structure and ground state.", "In our tests on oxides of divalent Mn or Ni, the gap in r²SCAN with a U was mostly too narrow, by up to 1.8 eV.", "r²SCAN+U+rVV10 can choose the wrong magnetic order, or give one to a crystal that really has none."], "caution": "Some of these results are doubtful; see the notes after them.", "structure": {"cell": {"a": 7.115, "b": 7.213, "c": 9.628, "alpha": 80.69, "beta": 88.3, "gamma": 76.74}, "sites": [["Mn", "1a", 0, 0, 0], ["Mn", "2i", 0.2793, 0.64, 0.4083], ["C", "2i", 0.3151, 0.481, 0.7331], ["C", "2i", 0.3644, 0.9017, 0.8253], ["C", "2i", 0.4192, 0.8053, 0.9713], ["C", "2i", 0.4483, 0.3571, 0.8439], ["O", "2i", 0.0275, 0.2639, 0.5932], ["O", "2i", 0.0475, 0.2717, 0.0315], ["O", "2i", 0.1507, 0.5673, 0.7626], ["O", "2i", 0.1957, 0.0068, 0.8103], ["O", "2i", 0.2076, 0.3805, 0.3476], ["O", "2i", 0.3209, 0.9065, 0.4656], ["O", "2i", 0.3878, 0.4887, 0.6099], ["O", "2i", 0.4835, 0.8734, 0.727], ["N", "2i", 0.2882, 0.8323, 0.0735], ["N", "2i", 0.3724, 0.7281, 0.1916], ["N", "2i", 0.4129, 0.3129, 0.9813], ["H", "2i", 0.0339, 0.6496, 0.9062], ["H", "2i", 0.0978, 0.1581, 0.6636], ["H", "2i", 0.1065, 0.2709, 0.5087], ["H", "2i", 0.0808, 0.4058, 0.3014], ["H", "2i", 0.176, 0.3027, 0.0247], ["H", "2i", 0.3034, 0.2962, 0.2963], ["H", "2i", 0.3737, 0.8983, 0.56], ["H", "2i", 0.3986, 0.9716, 0.3979]], "relaxed_in": "r²SCAN+U+rVV10 (U = 1.7 eV on Mn)", "starting_structure": "a measured one from the Crystallography Open Database", "slab": {"atoms": 147, "thickness_A": 18.2, "surface_cell": {"a": 7.11, "b": 11.06, "gamma": 82.9}}}, "values": {"surface_energy_J_per_m2": 0.24, "ionisation_energy_eV": 5.18, "electron_affinity_eV": 2.69, "ionisation_energy_hse06_eV": 5.93, "electron_affinity_hse06_eV": 2.23, "gap_at_face_eV": 2.49, "tensile_surface_stress_averaged_over_directions_N_per_m": 0.0, "outer_atoms_move_out_from_slab_middle_A": {"H": 0.15}, "moment_within_spheres_of_topmost_atoms_μB": {"Mn": 4.23}, "their_moment_within_spheres_in_the_crystal_μB": {"Mn": 4.24}}, "ground_state": {"method": "r²SCAN+U+rVV10", "program": "dft", "energy_above_hull_meV_per_atom": 115, "magnetic_order": "ferrimagnetic", "kind_of_order_is_decided_in_this_method": false}, "notes_on_the_results": {"notes": ["Relaxing moves H atoms by up to 1.3 Å, so the values are of a face that has rearranged, and may no longer end as it was cut.", "The remaining notes are on the crystal's structure and ground state.", "The magnetic order is undecided, since the lowest states are too close to rank with confidence.", "The gap depends on the order: in r²SCAN+U+rVV10 and on the same k-points, another state, with opposed spins and no net moment, has a gap that is 0.09 eV wider."]}, "run_times": {"this_property": ["The learned potential PET-OMat, first guess at the structure, which DFT may not use (49 atoms): 30 s on 4 vCPUs (Intel Xeon).", "The learned potential PET-OMat, screening and relaxations of candidate slabs, 6 runs: from 8 s (at most 96 atoms) to 32 min (at most 200 atoms, 15 faces) on 16 vCPUs (AMD EPYC), summing to 48 min.", "r²SCAN+U+rVV10 relaxation in a fixed cell, 5 runs (spin-polarised, cell with vacuum): from 57 s (98 atoms, 4 k-points, 10 steps) to 4.2 min (147 atoms, 6 k-points, 9 steps) on 16 vCPUs, summing to 12 min.", "r²SCAN+U+rVV10 single point, 10 runs (spin-polarised): from 13 s (49 atoms, 3×3×3 k-mesh) to 3.3 min (147 atoms, 9 k-points, cell with vacuum) on 16 vCPUs, summing to 13 min.", "r²SCAN+U+rVV10 single point with band energies, 3 runs (spin-polarised): from 23 s (49 atoms, 18 k-points, bands at 1 k-point) to 5.1 min (147 atoms, 9 k-points, bands at 17 k-points, cell with vacuum) on 16 vCPUs (Intel Xeon), summing to 9.2 min.", "HSE06 single point with band energies (49 atoms, 18 k-points, bands at 4 k-points, spin-polarised): 60 s on 16 vCPUs (AMD EPYC).", "HSE06 single point, 2 runs (98 atoms, 4 k-points, spin-polarised, cell with vacuum): 1.8 to 7.1 min each on 16 vCPUs.", "Together these used 25 vCPU-hours.", "These runs were for 3 cuts of its faces together."]}}